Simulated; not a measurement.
{"material": "amorphous SiO₂/largely crystalline HfO₂ with an oxide layer of 50% Gd and 50% P", "family": "dipole layers between amorphous silica and largely crystalline hafnia", "design": {"dopant": "P", "codopant": "Gd", "share": 50}, "added_cations_1e14_per_cm2": {"Gd": 3.63, "P": 3.63}, "method": "Learned potentials made this structure. NEP89 quenched the two films, and PET-MAD relaxed them, and then, with every mass set to 25 u, melted the middle of the stack at 5000 K, held it at 3200 K for 4.5 ps, cooled it to 1400 K in 9 ps and then to 100 K, and relaxed it. r²SCAN in VASP at 420 eV (PAW, Γ point, dipole correction) then relaxed it for up to 12 steps, towards 0.12 eV/Å. Atoms tagged 0 stayed where the potentials put them, and those tagged 2 moved as one body. A threshold shift is the vacuum step of a blank, which is the same stack with a layer of HfO₂, less this stack's. The learned potential is poor for open 4f shells, so it melted Y in place of Gd, and only the DFT relaxation tells the two apart. There Gd is trivalent, with its 4f electrons held in the core, so their levels are left out of the gap. In trials with P alone, no chain of bonds joined the silica to the hafnia in 3 of 16 cells. The shift of such a cell is that of two separate faces with the oxide between them, and not of a bonded gate stack. Our DFT code has no PAW file of Eu, Gd or Yb with 4f in the core, so VASP calculated these cells. The undoped ones are our DFT code's.", "check_against_measurements": "This method missed its check: for six elements, differences between mean shifts were 0.32 V off, where 0.25 was allowed and predicting no change gives 0.44. That supports a large change's direction, and not its size. The other quantities are unchecked. Measured with Gd alone, in other stacks: about −0.35 V from a cap of unknown dose, though +0.11 V without the gate's silicon overlayer (Caraveo-Frescas et al., Applied Physics Letters, 2012). No measured shift was compared for P.", "limits": "There is no silicon channel, gate metal or fixed charge, and the layer was put at the interface by hand. The potentials have no explicit long-range electrostatics. PET-MAD's energies favour large dipoles more than r²SCAN's do, so it probably exaggerates differences between layers. The slab's free faces can set its gap. The melt's height is fixed by an assumed volume for each oxide, which the added thickness mostly repeats.", "note": "This is one small glass. Its step scatters from glass to glass by 0.6 to 1.2 V, depending on the layer, so only the mean of many is a prediction. A state's shares are of its weight inside VASP's PAW spheres, and another division would give other shares.", "zero_of_the_shifts": "The blank only adds HfO₂ to HfO₂, which should shift nothing, yet its vacuum step lies 0.26 ± 0.05 V from that of the stack with no layer, for an unknown cause. So the zero of these shifts is unsure by about that much, and those from the blank were mostly more negative than the measured ones.", "threshold_shift_of_all_cells_V": {"mean": -0.364, "standard_error": 0.089, "cells": 127, "mean_from_the_stack_with_no_layer": -0.092}, "r2SCAN": {"vacuum_step_hafnia_less_silica_eV": -1.172, "slab_gap_eV": 4.3, "highest_filled_state_shares": {"Si": 0.0, "O": 0.92, "Hf": 0.08, "P": 0.0, "Gd": 0.0}, "lowest_empty_state_shares": {"Si": 0.0, "O": 0.14, "Hf": 0.86, "P": 0.0, "Gd": 0.0}, "threshold_shift_V": -0.606, "largest_force_left_eV_per_angstrom": 0.129, "dopants": {"Gd": {"effective_coordination_number": 5.54, "oxygen_bond_angstrom": 2.301, "share_of_its_oxygens_on_Si": 0.05, "share_of_its_oxygens_on_Hf": 0.75}, "P": {"effective_coordination_number": 3.94, "oxygen_bond_angstrom": 1.535, "share_of_its_oxygens_on_Si": 0.12, "share_of_its_oxygens_on_Hf": 0.62}}, "Si_O_Si_bridges": 46, "oxygens_on_one_Si": 4, "O_O_bonds": 0}, "structure_from_the_learned_potentials": {"cell_angstrom": [10.5, 10.5, 30.0], "elements": "Si O O Si O O O O O O O O O O Si O O O O Si O Si O Si O O O Si O O Si O Si Si O O O O O Si O O Si Si Si Si Si O O O O O O Si Si O O O Si Si Si Si O O O O O O Si Si O O O O O Hf O O Hf Hf O O O Hf Hf O Hf O Hf O O Hf O O O O O O O O O O Hf Hf O Hf O Hf Hf Hf O O Hf O O O O O O O O Hf O O O O O O Hf O O Hf O Hf Hf O Hf O Hf Hf Hf O O O P P O O P O O O O O Gd O Gd O Gd O O O O O O O Gd P", "tags": "011000001100101101111111010100100110011011101011111001101100001100000110122221121212221222111222221221211121111121112211121121211222111122212122111111111111111111111111", "positions_angstrom": [[5.218, 5.362, 8.033], [1.382, 6.246, 11.66], [8.381, 3.93, 9.466], [4.324, 3.213, 6.144], [1.137, 1.319, 5.959], [6.629, 0.207, 6.162], [0.399, 10.289, 8.114], [4.559, 6.758, 7.474], [0.548, 4.382, 9.58], [2.34, 1.306, 12.671], [2.836, 3.386, 5.502], [2.194, 7.564, 6.689], [0.929, 8.178, 9.91], [7.838, 1.337, 8.279], [0.932, 2.87, 9.162], [9.597, 6.294, 10.139], [4.456, 1.588, 6.272], [9.166, 9.422, 9.876], [5.251, 6.596, 11.841], [8.599, 1.334, 12.231], [5.386, 5.414, 9.592], [4.414, 9.815, 9.527], [3.732, 0.297, 10.651], [6.094, 3.011, 12.899], [0.028, 6.51, 5.541], [8.449, 10.212, 12.343], [10.154, 7.907, 7.694], [0.255, 7.126, 10.955], [5.563, 3.87, 5.268], [4.366, 4.037, 7.566], [1.154, 2.197, 12.044], [4.326, 9.26, 6.321], [7.028, 4.199, 5.969], [9.586, 4.998, 9.176], [9.955, 8.048, 12.03], [3.38, 8.829, 8.686], [7.637, 2.713, 6.178], [5.306, 8.894, 10.532], [4.926, 2.021, 12.302], [1.472, 2.885, 6.238], [3.545, 4.678, 11.342], [7.541, 7.91, 11.122], [6.036, 7.994, 11.675], [0.607, 7.782, 6.371], [2.244, 5.023, 12.231], [0.201, 0.11, 6.492], [8.747, 8.939, 11.384], [6.184, 4.091, 11.66], [10.173, 1.712, 12.493], [5.732, 3.852, 14.197], [6.291, 8.466, 13.205], [1.792, 2.91, 7.83], [9.182, 0.542, 6.181], [5.1, 5.152, 11.143], [8.573, 2.31, 9.304], [9.522, 5.233, 7.591], [7.507, 2.176, 13.074], [1.487, 2.108, 10.454], [10.381, 8.952, 8.927], [7.81, 1.194, 6.677], [5.103, 0.162, 6.714], [3.623, 8.076, 7.26], [10.067, 2.157, 8.739], [8.253, 1.672, 10.711], [5.194, 0.178, 8.321], [0.514, 9.245, 5.657], [6.644, 5.122, 7.264], [0.252, 3.848, 5.765], [9.777, 5.136, 6.003], [3.825, 0.872, 12.173], [1.313, 3.744, 12.494], [8.309, 4.967, 5.282], [4.34, 7.176, 14.591], [5.413, 8.469, 22.908], [5.415, 5.75, 22.723], [1.917, 7.004, 24.305], [1.916, 5.751, 22.723], [9.877, 10.332, 16.473], [8.671, 6.218, 20.651], [5.411, 1.749, 24.297], [5.178, 10.1, 18.881], [3.662, 0.456, 24.661], [3.556, 9.877, 20.969], [7.162, 9.587, 23.194], [0.164, 4.342, 23.211], [1.911, 3.224, 22.915], [3.679, 8.576, 19.183], [7.16, 2.896, 24.731], [8.91, 1.749, 24.299], [8.913, 3.227, 22.918], [0.316, 4.382, 20.836], [5.27, 0.709, 20.637], [7.764, 10.134, 17.947], [7.162, 8.151, 24.727], [1.907, 0.5, 22.71], [8.917, 5.755, 22.73], [8.91, 0.502, 22.71], [1.915, 8.471, 22.907], [1.708, 10.071, 18.851], [0.161, 2.896, 24.732], [5.412, 0.498, 22.709], [5.399, 4.652, 19.066], [3.663, 4.339, 23.204], [2.016, 5.97, 20.653], [0.079, 6.94, 20.8], [5.388, 6.003, 20.587], [3.665, 8.152, 24.726], [3.589, 3.499, 19.136], [7.367, 3.644, 19.1], [0.19, 8.546, 19.514], [5.437, 7.514, 18.986], [3.637, 4.598, 21.055], [5.414, 7.003, 24.306], [2.784, 5.481, 13.698], [3.711, 7.139, 20.787], [6.892, 9.923, 20.992], [7.16, 0.454, 24.666], [3.667, 5.707, 24.678], [3.095, 8.229, 17.325], [2.362, 5.09, 18.791], [7.216, 4.634, 21.041], [3.664, 9.587, 23.19], [6.328, 1.973, 19.55], [1.415, 2.622, 19.254], [7.164, 5.708, 24.684], [3.295, 5.518, 16.119], [8.914, 8.474, 22.916], [0.364, 9.764, 21.048], [1.828, 0.711, 20.578], [5.414, 3.223, 22.912], [0.171, 5.708, 24.687], [1.91, 1.749, 24.298], [7.02, 7.261, 20.918], [6.939, 8.812, 19.406], [6.153, 7.994, 15.07], [4.28, 2.801, 17.478], [0.165, 9.589, 23.192], [0.159, 0.454, 24.667], [8.916, 7.006, 24.312], [1.699, 6.43, 17.318], [7.163, 4.341, 23.209], [1.866, 7.457, 19.281], [3.661, 2.897, 24.727], [0.168, 8.152, 24.726], [0.155, 2.988, 20.105], [4.266, 0.181, 14.895], [2.825, 0.153, 15.356], [1.844, 7.281, 15.225], [8.384, 10.102, 16.482], [3.595, 1.873, 20.385], [7.016, 3.243, 17.201], [4.263, 10.292, 13.363], [8.768, 7.952, 19.191], [0.118, 5.46, 16.807], [5.463, 4.429, 16.174], [6.76, 6.314, 15.995], [1.486, 9.591, 16.608], [0.226, 7.962, 17.454], [5.974, 1.246, 17.215], [0.221, 1.904, 21.17], [5.11, 9.621, 15.691], [4.943, 1.488, 15.189], [8.334, 5.449, 18.823], [8.029, 8.636, 15.979], [9.342, 2.957, 19.346], [7.577, 0.618, 15.727], [8.877, 6.605, 17.034], [3.06, 6.433, 14.876]]}, "structure_after_r2SCAN": {"cell_angstrom": [10.5, 10.5, 30.0], "elements": "Si O O Si O O O O O O O O O O Si O O O O Si O Si O Si O O O Si O O Si O Si Si O O O O O Si O O Si Si Si Si Si O O O O O O Si Si O O O Si Si Si Si O O O O O O Si Si O O O O O Hf O O Hf Hf O O O Hf Hf O Hf O Hf O O Hf O O O O O O O O O O Hf Hf O Hf O Hf Hf Hf O O Hf O O O O O O O O Hf O O O O O O Hf O O Hf O Hf Hf O Hf O Hf Hf Hf O O O P P O O P O O O O O Gd O Gd O Gd O O O O O O O Gd P", "tags": "011000001100101101111111010100100110011011101011111001101100001100000110122221121212221222111222221221211121111121112211121121211222111122212122111111111111111111111111", "positions_angstrom": [[5.218, 5.362, 8.033], [1.462, 6.296, 11.613], [8.382, 3.94, 9.484], [4.324, 3.213, 6.144], [1.137, 1.319, 5.959], [6.629, 0.207, 6.162], [0.399, 10.289, 8.114], [4.559, 6.758, 7.474], [0.549, 4.379, 9.576], [2.422, 1.476, 12.65], [2.836, 3.386, 5.502], [2.194, 7.564, 6.689], [0.952, 8.206, 9.899], [7.838, 1.337, 8.279], [0.917, 2.866, 9.146], [9.625, 6.308, 10.139], [4.456, 1.588, 6.272], [9.151, 9.372, 9.889], [5.268, 6.562, 11.83], [8.641, 1.327, 12.245], [5.351, 5.348, 9.603], [4.421, 9.803, 9.526], [3.708, 0.258, 10.649], [6.121, 2.919, 12.914], [0.028, 6.51, 5.541], [8.474, 10.208, 12.37], [10.154, 7.907, 7.694], [0.293, 7.144, 10.943], [5.563, 3.87, 5.268], [4.366, 4.037, 7.566], [1.155, 2.227, 12.012], [4.326, 9.26, 6.321], [7.028, 4.199, 5.969], [9.59, 5.006, 9.178], [10.004, 8.054, 12.036], [3.38, 8.829, 8.686], [7.637, 2.713, 6.178], [5.337, 8.885, 10.523], [5.09, 1.815, 12.276], [1.472, 2.885, 6.238], [3.557, 4.64, 11.454], [7.544, 7.904, 11.277], [6.002, 7.991, 11.716], [0.607, 7.782, 6.371], [2.207, 5.029, 12.244], [0.201, 0.11, 6.492], [8.767, 8.927, 11.424], [6.177, 4.045, 11.712], [10.22, 1.666, 12.51], [5.623, 3.654, 14.227], [6.077, 8.455, 13.267], [1.792, 2.91, 7.83], [9.182, 0.542, 6.181], [5.102, 5.106, 11.17], [8.567, 2.317, 9.304], [9.522, 5.233, 7.591], [7.583, 2.181, 13.114], [1.461, 2.074, 10.422], [10.381, 8.952, 8.927], [7.81, 1.194, 6.677], [5.103, 0.162, 6.714], [3.623, 8.076, 7.26], [10.049, 2.178, 8.7], [8.302, 1.67, 10.722], [5.194, 0.178, 8.321], [0.514, 9.245, 5.657], [6.644, 5.122, 7.264], [0.252, 3.848, 5.765], [9.777, 5.136, 6.003], [3.831, 0.839, 12.164], [1.195, 3.795, 12.384], [8.309, 4.967, 5.282], [3.889, 7.243, 14.656], [4.772, 8.295, 22.962], [4.773, 5.576, 22.778], [1.275, 6.831, 24.36], [1.274, 5.577, 22.778], [9.336, 10.219, 16.802], [8.072, 6.054, 20.717], [4.77, 1.575, 24.351], [4.568, 9.922, 18.986], [3.02, 0.282, 24.716], [2.932, 9.709, 21.06], [6.521, 9.413, 23.248], [-0.478, 4.168, 23.265], [1.269, 3.05, 22.969], [3.065, 8.414, 19.294], [6.519, 2.722, 24.785], [8.269, 1.575, 24.354], [8.272, 3.054, 22.973], [-0.311, 4.204, 20.903], [4.647, 0.534, 20.712], [7.114, 9.952, 18.054], [6.521, 7.977, 24.782], [1.265, 0.327, 22.764], [8.276, 5.581, 22.784], [8.269, 0.328, 22.765], [1.274, 8.297, 22.961], [1.173, 9.886, 18.934], [-0.48, 2.722, 24.787], [4.77, 0.324, 22.764], [4.794, 4.482, 19.174], [3.022, 4.165, 23.258], [1.398, 5.788, 20.703], [-0.523, 6.768, 20.829], [4.771, 5.848, 20.666], [3.024, 7.979, 24.78], [2.999, 3.338, 19.204], [6.749, 3.481, 19.212], [-0.389, 8.37, 19.545], [4.823, 7.345, 19.087], [3.002, 4.423, 21.123], [4.773, 6.829, 24.36], [2.566, 5.406, 13.785], [3.081, 6.962, 20.861], [6.254, 9.739, 21.074], [6.519, 0.281, 24.721], [3.025, 5.534, 24.733], [2.556, 8.095, 17.413], [1.79, 4.922, 18.841], [6.599, 4.482, 21.115], [3.023, 9.414, 23.244], [5.723, 1.816, 19.674], [0.779, 2.45, 19.332], [6.523, 5.534, 24.738], [2.912, 5.502, 16.201], [8.273, 8.3, 22.97], [-0.232, 9.575, 21.087], [1.211, 0.541, 20.65], [4.772, 3.049, 22.966], [-0.47, 5.534, 24.741], [1.269, 1.575, 24.352], [6.418, 7.087, 20.976], [6.329, 8.627, 19.501], [5.753, 7.928, 15.093], [3.686, 2.66, 17.548], [-0.476, 9.415, 23.246], [-0.483, 0.28, 24.721], [8.275, 6.832, 24.366], [1.192, 6.27, 17.358], [6.522, 4.168, 23.263], [1.275, 7.269, 19.326], [3.02, 2.723, 24.782], [-0.473, 7.978, 24.78], [-0.472, 2.804, 20.187], [3.814, 0.047, 14.883], [2.355, -0.174, 15.193], [1.385, 7.144, 15.247], [7.853, 10.002, 16.654], [2.977, 1.684, 20.413], [6.432, 3.085, 17.32], [4.037, 10.205, 13.36], [8.179, 7.786, 19.239], [-0.354, 5.284, 16.826], [4.982, 4.241, 16.152], [6.257, 6.215, 15.973], [0.978, 9.464, 16.649], [-0.286, 7.783, 17.481], [5.364, 1.066, 17.319], [-0.398, 1.722, 21.251], [4.712, 9.569, 15.731], [4.32, 1.412, 15.254], [7.748, 5.272, 18.902], [7.551, 8.558, 16.064], [8.704, 2.78, 19.456], [7.119, 0.561, 15.887], [8.355, 6.404, 17.083], [2.675, 6.402, 14.955]]}, "run_times": ["melt and quench of 2 cells with the learned potential PET-MAD, 64 runs (168 atoms): 2,026 to 5,715 s each on 4 vCPUs (AMD EPYC, Intel Xeon).", "r²SCAN relaxation in VASP, 127 runs (168 atoms): 1,042 to 12,945 s each on 16 vCPUs (AMD EPYC, Intel Xeon).", "HSE06 single point in VASP, 4 runs (168 atoms): 2,112 to 3,821 s each on 16 vCPUs (AMD EPYC)."]}